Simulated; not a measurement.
{"material": "VSb₂ on SiGe(001)", "family": "metallic compounds on silicon and germanium", "design": {"semiconductor": "SiGe", "face": "(001)", "contact": "VSb2"}, "name": "VSb₂ on SiGe(001)", "semiconductor": "SiGe", "semiconductor_face": "(001)", "contact": "VSb2", "contact_structure": "relaxed from COD 8100157", "contact_space_group": "I4/mcm", "spin": "none, so any magnetic order is left out", "terminating_element": null, "segregated_element": null, "method": "Periodic cells of alternating semiconductor and contact, each with two interfaces and its own orientation of the contact, which takes the strain. The learned potential PET-MAD chose each cell's endings and arrangement. Our DFT code then relaxed all but the semiconductor's middle in r²SCAN (PAW, 480 eV). A barrier joins r²SCAN's Fermi level to the bulk's HSE06 band edges through the electrostatic potential in that middle, with spin–orbit coupling in the valence edge. It and the interface energy are means of the cell's two interfaces. The interface energy is against the bulk semiconductor and the strained contact, whose strain energy is the learned potential's, at the chemical potentials given, which are in the middle of any range that is left free, and against the pure element for any added atoms. That with no reservoir has each cell at the potentials that favour it least, of those that the two crystals allow. A relaxation has settled once its forces are under 0.12 eV/Å and the next step promises under 0.03 eV, or once they are under 0.35 eV/Å and two steps have gained under 0.03 eV.", "check_against_measurements": {"summary": "This method failed its comparison with measurements on such contacts. Against published barriers of 12 compound contacts on Si and Ge, half of them sputtered nitrides and most with one reading, it was 0.30 eV off (root mean square). The difference between two contacts was 0.36 eV off, which is worse than the 0.26 eV of predicting none, and had the right sign in only 7 of 18 pairs that differ by 0.2 eV or more. Three of the nitrides, including the worst miss, had an amorphous layer at the interface, which the calculation lacks, but it fails without them too. SiGe and interface energies are unchecked. So these values are this method's, and aren't known to be a real contact's.", "properties": {}}, "notes": ["every interface is clean and at 0 K; the search lets the outer 3 to 4 Å of each crystal mix, which for a reactive metal can take up most or all of the contact, as that may be only 11 Å thick", "the search is short and can miss the lowest arrangement, and the barriers have no image lowering or band bending", "the k-mesh is shifted to leave out the zone's centre, so states at a band's very edge aren't sampled; a negative barrier means that the Fermi level lies in the band, and its size is rough", "VASP supplied the band edges' small steps from the k-mesh to the true extrema, and the spin–orbit shift", "SiGe is an ordered crystal, which stands for the alloy with equal parts"], "caution": "Some of these results are doubtful; see the notes after them.", "electron_barrier_eV": 0.78, "hole_barrier_eV": 0.26, "hse06_band_gap_eV": 1.03, "interface_energy_J_per_m2": 0.75, "interface_energy_with_no_reservoir_J_per_m2": 0.8, "values_are": "means over the cells", "cells_without_a_result": 0, "barrier_standard_error_eV": 0.08, "barrier_standard_error_is": "from the 0.14 eV by which such a contact's cells usually scatter", "chemical_potentials_against_the_elements_eV": {"Si": 0.01, "Ge": 0.01, "V": -0.1, "Sb": -0.04}, "cells": [{"contact_face": "(110)", "contact_strains_percent": [2.9, -3.8], "area_angstrom2": 76.9, "formula": "Ge48Sb36Si45V12", "electron_barrier_eV": 0.72, "hole_barrier_eV": 0.32, "interface_energy_J_per_m2": 0.66, "k_mesh": [6, 2, 1], "largest_force_eV_per_angstrom": 0.15, "relaxation_settled": true, "thickest_mixed_layer_angstrom": 1.5, "contact_atoms": 48, "contact_atoms_over_3.6_angstrom_from_the_semiconductors": 37, "structure_from_the_learned_potential": {"lattice_angstrom": [[3.921, 3.921, 0.0], [-11.762, 7.841, 0.0], [1.794, 0.175, 41.594]], "species": ["Sb", "Sb", "Sb", "Sb", "Sb", "Sb", "Sb", "Sb", "Sb", "Sb", "Sb", "Ge", "Sb", "Sb", "Ge", "Ge", "Ge", "Ge", "Si", "Si", "Si", "Si", "Si", "Ge", "Ge", "Ge", "Ge", "Ge", "Si", "Si", "Si", "Si", "Si", "Ge", "Ge", "Ge", "Ge", "Ge", "Si", "Si", "Si", "Si", "Si", "Ge", "Ge", "Ge", "Ge", "Ge", "Si", "Si", "Si", "Si", "Si", "Ge", "Ge", "Ge", "Ge", "Ge", "Si", "Si", "Si", "Si", "Si", "Ge", "Ge", "Ge", "Ge", "Ge", "Si", "Si", "Si", "Si", "Si", "Ge", "Ge", "Ge", "Ge", "Ge", "Si", "Si", "Si", "Si", "Si", "Ge", "Ge", "Ge", "Ge", "Ge", "Si", "Si", "Si", "Si", "Si", "Ge", "Ge", "Ge", "Ge", "Ge", "Si", "Si", "Si", "Si", "Si", "Ge", "Ge", "Ge", "Sb", "Sb", "Sb", "Sb", "Sb", "Sb", "Sb", "Sb", "Sb", "Sb", "Sb", "V", "V", "V", "V", "V", "V", "Sb", "Sb", "Sb", "Sb", "Sb", "Sb", "Sb", "Sb", "Sb", "Sb", "Sb", "Sb", "V", "V", "V", "V", "V", "V"], "cartesian_positions_angstrom": [[-3.911, 4.121, -19.169], [-5.251, 9.431, -19.09], [1.234, 2.788, -19.257], [-1.859, 1.875, -18.067], [-6.006, 6.468, -17.8], [-8.409, 8.542, -17.836], [-7.448, 11.551, -17.879], [-3.024, 7.098, -17.818], [-0.849, 4.904, -17.91], [-5.489, 9.832, -14.999], [1.421, 2.16, -14.861], [-6.606, 5.771, -14.973], [-1.536, 2.296, -14.711], [-1.92, 7.233, -13.512], [-5.925, 7.719, -13.4], [-9.83, 7.902, -13.243], [-1.896, 4.335, -13.002], [1.94, 4.098, -13.098], [-3.972, 7.718, -11.943], [-7.826, 7.899, -11.912], [-3.92, 3.9, -11.788], [-7.829, 11.739, -11.802], [0.034, 4.04, -11.653], [-7.846, 5.851, -10.575], [0.027, 1.965, -10.41], [-3.99, 5.869, -10.414], [-7.828, 9.785, -10.414], [0.036, 5.951, -10.276], [-5.949, 5.873, -9.062], [-5.841, 9.786, -9.08], [1.978, 1.953, -9.016], [-2.003, 5.899, -9.012], [-1.904, 1.99, -8.962], [-5.892, 7.837, -7.664], [-9.782, 7.818, -7.651], [-1.999, 7.856, -7.63], [1.981, 3.916, -7.62], [-1.948, 3.951, -7.598], [0.022, -0.006, -6.244], [-3.947, 7.84, -6.243], [-7.836, 7.844, -6.248], [0.017, 3.928, -6.231], [-3.938, 3.924, -6.246], [0.0, 1.96, -4.852], [-7.841, 5.881, -4.852], [-7.841, 9.802, -4.852], [0.0, 5.881, -4.852], [-3.921, 5.881, -4.852], [-5.881, 9.802, -3.465], [-1.96, 5.881, -3.465], [-5.881, 5.881, -3.465], [1.96, 1.96, -3.465], [-1.96, 1.96, -3.465], [-9.802, 7.841, -2.079], [-5.881, 3.921, -2.079], [-5.881, 7.841, -2.079], [1.96, 3.921, -2.079], [-1.96, 3.921, -2.079], [-3.921, 7.841, -0.693], [0.0, 3.921, -0.693], [-3.921, 3.921, -0.693], [-7.841, 7.841, -0.693], [0.0, 0.0, -0.693], [-7.841, 5.881, 0.693], [0.0, 5.881, 0.693], [-3.921, 5.881, 0.693], [-7.841, 9.802, 0.693], [0.0, 1.96, 0.693], [-1.96, 5.881, 2.079], [1.96, 1.96, 2.079], [-1.96, 1.96, 2.079], [-5.881, 5.881, 2.079], [-5.881, 9.802, 2.079], [-5.881, 3.921, 3.465], [1.96, 3.921, 3.465], [-1.96, 3.921, 3.465], [-5.881, 7.841, 3.465], [-9.802, 7.841, 3.465], [0.0, 3.921, 4.852], [-7.841, 7.841, 4.852], [0.0, 0.0, 4.852], [-3.921, 3.921, 4.852], [-3.921, 7.841, 4.852], [-0.029, 5.875, 6.237], [-7.856, 9.799, 6.247], [0.018, 1.967, 6.243], [-3.902, 5.881, 6.255], [-7.832, 5.877, 6.237], [-1.974, 1.978, 7.577], [-5.87, 5.89, 7.631], [-5.881, 9.761, 7.61], [-1.957, 5.844, 7.689], [1.96, 1.987, 7.68], [-5.853, 3.935, 9.017], [-9.805, 7.788, 8.981], [1.933, 4.024, 9.03], [-1.985, 3.832, 9.079], [-5.873, 7.831, 9.057], [0.011, 0.089, 10.39], [-3.872, 7.812, 10.429], [-3.953, 3.845, 10.52], [-0.018, 3.965, 10.476], [-7.876, 7.775, 10.406], [-3.35, 5.84, 11.736], [0.679, 2.017, 11.712], [-0.69, 5.838, 11.884], [-8.328, 9.847, 11.95], [-7.623, 5.836, 12.069], [-6.472, 8.471, 14.417], [0.854, 5.277, 14.29], [-4.188, 6.446, 14.361], [-9.46, 7.6, 14.42], [-0.103, 1.925, 14.359], [-1.45, 7.553, 14.457], [-8.709, 10.684, 15.629], [-2.192, 4.355, 15.632], [-7.335, 5.65, 15.879], [-6.091, 10.109, 16.761], [-4.74, 4.993, 16.84], [0.432, 3.617, 16.566], [-5.41, 7.544, 16.898], [-0.199, 6.291, 16.667], [-10.674, 8.806, 16.705], [-8.054, 8.199, 17.595], [-2.78, 6.926, 17.616], [-1.53, 1.657, 17.447], [-5.95, 5.991, 19.165], [-0.731, 4.697, 18.956], [-7.3, 11.196, 18.999], [-4.88, 9.114, 19.117], [-3.566, 3.901, 19.076], [1.618, 2.579, 18.944], [-2.798, 6.91, 20.632], [-1.51, 1.678, 20.463], [-8.044, 8.215, 20.562], [-5.429, 7.589, 21.416], [-0.182, 6.221, 21.331], [-10.683, 8.835, 21.226], [-4.744, 4.945, 21.49], [0.44, 3.641, 21.24], [-6.1, 10.191, 21.358]]}, "structure_relaxed_in_r2scan": {"lattice_angstrom": [[3.921, 3.921, 0.0], [-11.762, 7.841, 0.0], [1.839, 0.158, 41.563]], "species": ["Sb", "Sb", "Sb", "Sb", "Sb", "Sb", "Sb", "Sb", "Sb", "Sb", "Sb", "Ge", "Sb", "Sb", "Ge", "Ge", "Ge", "Ge", "Si", "Si", "Si", "Si", "Si", "Ge", "Ge", "Ge", "Ge", "Ge", "Si", "Si", "Si", "Si", "Si", "Ge", "Ge", "Ge", "Ge", "Ge", "Si", "Si", "Si", "Si", "Si", "Ge", "Ge", "Ge", "Ge", "Ge", "Si", "Si", "Si", "Si", "Si", "Ge", "Ge", "Ge", "Ge", "Ge", "Si", "Si", "Si", "Si", "Si", "Ge", "Ge", "Ge", "Ge", "Ge", "Si", "Si", "Si", "Si", "Si", "Ge", "Ge", "Ge", "Ge", "Ge", "Si", "Si", "Si", "Si", "Si", "Ge", "Ge", "Ge", "Ge", "Ge", "Si", "Si", "Si", "Si", "Si", "Ge", "Ge", "Ge", "Ge", "Ge", "Si", "Si", "Si", "Si", "Si", "Ge", "Ge", "Ge", "Sb", "Sb", "Sb", "Sb", "Sb", "Sb", "Sb", "Sb", "Sb", "Sb", "Sb", "V", "V", "V", "V", "V", "V", "Sb", "Sb", "Sb", "Sb", "Sb", "Sb", "Sb", "Sb", "Sb", "Sb", "Sb", "Sb", "V", "V", "V", "V", "V", "V"], "cartesian_positions_angstrom": [[-3.963, 4.122, -19.15], [-5.288, 9.404, -19.139], [1.22, 2.805, -19.221], [-1.87, 1.895, -18.069], [-6.046, 6.435, -17.866], [-8.398, 8.506, -17.925], [-7.44, 11.583, -17.938], [-3.075, 7.132, -17.902], [-0.872, 4.954, -17.946], [-5.454, 9.831, -14.947], [1.402, 2.167, -14.826], [-6.58, 5.748, -14.965], [-1.526, 2.323, -14.67], [-1.915, 7.152, -13.468], [-5.927, 7.705, -13.37], [-9.828, 7.903, -13.222], [-1.902, 4.304, -12.922], [1.945, 4.106, -13.076], [-3.978, 7.696, -11.913], [-7.826, 7.909, -11.894], [-3.938, 3.875, -11.737], [-7.822, 11.738, -11.79], [0.053, 4.043, -11.622], [-7.844, 5.849, -10.575], [0.031, 1.96, -10.404], [-3.996, 5.855, -10.383], [-7.826, 9.788, -10.397], [0.051, 5.938, -10.235], [-5.956, 5.87, -9.042], [-5.838, 9.786, -9.075], [1.982, 1.956, -9.009], [-1.999, 5.888, -8.996], [-1.889, 1.987, -8.943], [-5.893, 7.84, -7.657], [-9.778, 7.82, -7.649], [-2.0, 7.85, -7.624], [1.984, 3.913, -7.61], [-1.941, 3.947, -7.586], [0.026, -0.01, -6.242], [-3.946, 7.838, -6.239], [-7.835, 7.845, -6.245], [0.02, 3.93, -6.223], [-3.936, 3.922, -6.244], [0.0, 1.96, -4.852], [-7.841, 5.881, -4.852], [-7.841, 9.802, -4.852], [0.0, 5.881, -4.852], [-3.921, 5.881, -4.852], [-5.881, 9.802, -3.465], [-1.96, 5.881, -3.465], [-5.881, 5.881, -3.465], [1.96, 1.96, -3.465], [-1.96, 1.96, -3.465], [-9.802, 7.841, -2.079], [-5.881, 3.921, -2.079], [-5.881, 7.841, -2.079], [1.96, 3.921, -2.079], [-1.96, 3.921, -2.079], [-3.921, 7.841, -0.693], [0.0, 3.921, -0.693], [-3.921, 3.921, -0.693], [-7.841, 7.841, -0.693], [0.0, 0.0, -0.693], [-7.841, 5.881, 0.693], [0.0, 5.881, 0.693], [-3.921, 5.881, 0.693], [-7.841, 9.802, 0.693], [0.0, 1.96, 0.693], [-1.96, 5.881, 2.079], [1.96, 1.96, 2.079], [-1.96, 1.96, 2.079], [-5.881, 5.881, 2.079], [-5.881, 9.802, 2.079], [-5.881, 3.921, 3.465], [1.96, 3.921, 3.465], [-1.96, 3.921, 3.465], [-5.881, 7.841, 3.465], [-9.802, 7.841, 3.465], [0.0, 3.921, 4.852], [-7.841, 7.841, 4.852], [0.0, 0.0, 4.852], [-3.921, 3.921, 4.852], [-3.921, 7.841, 4.852], [-0.041, 5.877, 6.235], [-7.86, 9.799, 6.242], [0.014, 1.967, 6.244], [-3.919, 5.882, 6.257], [-7.838, 5.88, 6.238], [-1.983, 1.979, 7.568], [-5.887, 5.899, 7.64], [-5.889, 9.765, 7.604], [-1.974, 5.859, 7.681], [1.96, 1.98, 7.672], [-5.886, 3.942, 9.024], [-9.805, 7.789, 8.981], [1.926, 4.017, 9.015], [-2.001, 3.845, 9.059], [-5.895, 7.848, 9.064], [0.002, 0.086, 10.36], [-3.907, 7.825, 10.438], [-3.974, 3.842, 10.492], [-0.028, 3.972, 10.441], [-7.891, 7.788, 10.416], [-3.363, 5.835, 11.696], [0.656, 2.025, 11.675], [-0.703, 5.838, 11.847], [-8.37, 9.868, 11.93], [-7.503, 5.843, 12.094], [-6.485, 8.544, 14.386], [0.896, 5.215, 14.303], [-4.121, 6.429, 14.348], [-9.413, 7.695, 14.397], [-0.095, 1.966, 14.346], [-1.376, 7.45, 14.445], [-8.675, 10.746, 15.601], [-2.164, 4.329, 15.607], [-7.31, 5.656, 15.776], [-6.042, 10.131, 16.708], [-4.731, 4.958, 16.783], [0.459, 3.615, 16.628], [-5.392, 7.545, 16.796], [-0.18, 6.268, 16.682], [-10.643, 8.845, 16.699], [-8.022, 8.214, 17.519], [-2.778, 6.901, 17.558], [-1.513, 1.656, 17.457], [-5.955, 5.992, 19.063], [-0.741, 4.675, 18.952], [-7.284, 11.194, 18.964], [-4.839, 9.132, 19.035], [-3.539, 3.896, 19.028], [1.672, 2.582, 18.936], [-2.779, 6.902, 20.551], [-1.48, 1.68, 20.454], [-8.013, 8.214, 20.515], [-5.401, 7.568, 21.279], [-0.172, 6.212, 21.245], [-10.641, 8.831, 21.172], [-4.745, 4.956, 21.34], [0.466, 3.644, 21.188], [-6.07, 10.188, 21.265]]}}, {"contact_face": "(110)", "contact_strains_percent": [-0.5, -0.6], "area_angstrom2": 76.9, "formula": "Ge46Sb35Si45V12", "electron_barrier_eV": 0.75, "hole_barrier_eV": 0.29, "interface_energy_J_per_m2": 0.97, "rough_electron_barriers_at_the_semiconductors_upper_and_lower_faces_from_the_field_in_its_middle_eV": [0.59, 0.9], "k_mesh": [6, 2, 1], "largest_force_eV_per_angstrom": 0.079, "relaxation_settled": true, "thickest_mixed_layer_angstrom": 0.0, "contact_atoms": 47, "contact_atoms_over_3.6_angstrom_from_the_semiconductors": 36, "structure_from_the_learned_potential": {"lattice_angstrom": [[3.921, 3.921, 0.0], [-11.762, 7.841, 0.0], [-0.237, -2.386, 40.541]], "species": ["Sb", "Sb", "Sb", "Sb", "Sb", "Sb", "Sb", "Sb", "Sb", "Sb", "Sb", "Sb", "Ge", "Si", "Ge", "Ge", "Ge", "Ge", "Ge", "Si", "Si", "Si", "Si", "Si", "Ge", "Ge", "Ge", "Ge", "Ge", "Si", "Si", "Si", "Si", "Si", "Ge", "Ge", "Ge", "Ge", "Ge", "Si", "Si", "Si", "Si", "Si", "Ge", "Ge", "Ge", "Ge", "Ge", "Si", "Si", "Si", "Si", "Si", "Ge", "Ge", "Ge", "Ge", "Ge", "Si", "Si", "Si", "Si", "Si", "Ge", "Ge", "Ge", "Ge", "Ge", "Si", "Si", "Si", "Si", "Si", "Ge", "Ge", "Ge", "Ge", "Ge", "Si", "Si", "Si", "Si", "Si", "Ge", "Ge", "Ge", "Ge", "Ge", "Si", "Si", "Si", "Si", "Si", "Ge", "Ge", "Ge", "Ge", "Ge", "Si", "Si", "Si", "Si", "Sb", "Sb", "Sb", "Sb", "Sb", "Sb", "Sb", "Sb", "Sb", "Sb", "V", "V", "V", "V", "V", "V", "Sb", "Sb", "Sb", "Sb", "Sb", "Sb", "Sb", "Sb", "Sb", "Sb", "Sb", "Sb", "Sb", "V", "V", "V", "V", "V", "V"], "cartesian_positions_angstrom": [[-1.273, 3.892, -19.852], [-2.586, 9.087, -20.023], [-8.453, 7.7, -18.579], [1.758, 4.664, -18.529], [-5.059, 8.999, -17.292], [-6.17, 6.022, -16.951], [-6.982, 13.29, -18.576], [-0.32, 6.915, -18.561], [-3.255, 5.861, -18.41], [-1.681, 1.96, -14.895], [-1.465, 5.956, -14.928], [1.421, 2.009, -14.944], [-5.134, 9.738, -14.632], [-6.554, 5.907, -14.386], [-5.847, 3.942, -13.169], [-5.834, 7.853, -13.208], [-1.91, 3.952, -13.182], [-9.806, 7.834, -13.303], [1.952, 3.892, -13.158], [-3.883, 3.963, -11.793], [-3.904, 7.774, -11.786], [-7.845, 7.873, -11.844], [-7.811, 11.685, -11.84], [0.009, 3.935, -11.765], [0.032, 1.927, -10.444], [-7.831, 5.866, -10.444], [-3.886, 5.874, -10.344], [0.036, 5.902, -10.406], [-7.843, 9.787, -10.395], [-5.884, 5.88, -9.023], [-1.927, 1.946, -9.031], [1.963, 1.946, -9.018], [-5.87, 9.811, -9.042], [-1.916, 5.888, -8.988], [1.957, 3.918, -7.637], [-5.863, 7.854, -7.65], [-1.966, 7.846, -7.62], [-1.921, 3.915, -7.628], [-9.798, 7.836, -7.626], [-0.011, -0.011, -6.246], [-3.93, 7.838, -6.232], [-7.831, 7.852, -6.249], [0.025, 3.922, -6.225], [-3.905, 3.92, -6.247], [0.0, 1.96, -4.852], [-7.841, 5.881, -4.852], [-7.841, 9.802, -4.852], [0.0, 5.881, -4.852], [-3.921, 5.881, -4.852], [-5.881, 9.802, -3.465], [-1.96, 5.881, -3.465], [-5.881, 5.881, -3.465], [1.96, 1.96, -3.465], [-1.96, 1.96, -3.465], [-9.802, 7.841, -2.079], [-5.881, 3.921, -2.079], [-5.881, 7.841, -2.079], [1.96, 3.921, -2.079], [-1.96, 3.921, -2.079], [-3.921, 7.841, -0.693], [0.0, 3.921, -0.693], [-3.921, 3.921, -0.693], [-7.841, 7.841, -0.693], [0.0, 0.0, -0.693], [-7.841, 5.881, 0.693], [0.0, 5.881, 0.693], [-3.921, 5.881, 0.693], [-7.841, 9.802, 0.693], [0.0, 1.96, 0.693], [-1.96, 5.881, 2.079], [1.96, 1.96, 2.079], [-1.96, 1.96, 2.079], [-5.881, 5.881, 2.079], [-5.881, 9.802, 2.079], [-5.881, 3.921, 3.465], [1.96, 3.921, 3.465], [-1.96, 3.921, 3.465], [-5.881, 7.841, 3.465], [-9.802, 7.841, 3.465], [0.0, 3.921, 4.852], [-7.841, 7.841, 4.852], [0.0, 0.0, 4.852], [-3.921, 3.921, 4.852], [-3.921, 7.841, 4.852], [0.035, 5.869, 6.262], [-7.861, 9.799, 6.29], [0.036, 1.968, 6.201], [-3.964, 5.892, 6.217], [-7.829, 5.871, 6.222], [-2.014, 5.915, 7.569], [-5.826, 9.819, 7.639], [-5.908, 5.898, 7.661], [-1.854, 1.967, 7.651], [1.879, 1.967, 7.717], [-1.941, 3.973, 8.984], [-5.986, 7.877, 9.035], [-5.838, 3.917, 9.014], [-9.788, 7.812, 9.078], [1.954, 3.951, 9.141], [-7.833, 10.902, 10.254], [-3.86, 3.24, 10.223], [-0.072, 4.785, 10.244], [-7.888, 8.473, 10.474], [-3.948, 7.242, 10.586], [1.5, 2.275, 12.692], [-5.963, 5.879, 12.704], [-7.175, 11.096, 12.808], [-5.02, 9.018, 12.714], [-3.888, 3.849, 12.781], [-0.527, 4.36, 12.788], [-8.022, 8.071, 14.013], [-2.809, 6.77, 14.026], [-1.553, 1.412, 13.962], [-7.428, 5.431, 15.05], [-2.223, 4.069, 15.013], [-8.781, 10.572, 15.046], [-5.435, 7.402, 14.999], [-0.239, 6.054, 14.989], [-10.641, 8.724, 15.093], [-6.12, 10.015, 15.79], [-4.82, 4.769, 15.894], [0.433, 3.455, 15.879], [-3.84, 7.713, 17.282], [-2.563, 2.496, 17.307], [-9.967, 6.033, 18.651], [-7.048, 7.071, 17.328], [-1.807, 5.671, 17.316], [-0.523, 0.474, 17.302], [-9.151, 9.07, 17.505], [-4.824, 4.775, 18.939], [0.426, 3.419, 18.86], [-7.928, 8.071, 20.687], [-7.464, 5.354, 19.54], [-0.186, 6.067, 19.601], [-10.693, 8.586, 19.656], [-9.304, 3.516, 19.576], [-2.17, 4.074, 19.609], [-8.673, 10.7, 19.603]]}, "structure_relaxed_in_r2scan": {"lattice_angstrom": [[3.921, 3.921, 0.0], [-11.762, 7.841, 0.0], [-0.081, -2.662, 40.622]], "species": ["Sb", "Sb", "Sb", "Sb", "Sb", "Sb", "Sb", "Sb", "Sb", "Sb", "Sb", "Sb", "Ge", "Si", "Ge", "Ge", "Ge", "Ge", "Ge", "Si", "Si", "Si", "Si", "Si", "Ge", "Ge", "Ge", "Ge", "Ge", "Si", "Si", "Si", "Si", "Si", "Ge", "Ge", "Ge", "Ge", "Ge", "Si", "Si", "Si", "Si", "Si", "Ge", "Ge", "Ge", "Ge", "Ge", "Si", "Si", "Si", "Si", "Si", "Ge", "Ge", "Ge", "Ge", "Ge", "Si", "Si", "Si", "Si", "Si", "Ge", "Ge", "Ge", "Ge", "Ge", "Si", "Si", "Si", "Si", "Si", "Ge", "Ge", "Ge", "Ge", "Ge", "Si", "Si", "Si", "Si", "Si", "Ge", "Ge", "Ge", "Ge", "Ge", "Si", "Si", "Si", "Si", "Si", "Ge", "Ge", "Ge", "Ge", "Ge", "Si", "Si", "Si", "Si", "Sb", "Sb", "Sb", "Sb", "Sb", "Sb", "Sb", "Sb", "Sb", "Sb", "V", "V", "V", "V", "V", "V", "Sb", "Sb", "Sb", "Sb", "Sb", "Sb", "Sb", "Sb", "Sb", "Sb", "Sb", "Sb", "Sb", "V", "V", "V", "V", "V", "V"], "cartesian_positions_angstrom": [[-1.521, 4.189, -19.951], [-2.895, 9.441, -20.096], [-8.924, 7.742, -18.83], [1.525, 4.998, -18.718], [-5.343, 9.176, -17.024], [-6.386, 6.143, -16.952], [-7.22, 13.732, -18.741], [-0.607, 7.187, -18.701], [-3.571, 6.111, -18.557], [-1.61, 1.966, -14.863], [-1.622, 5.908, -14.974], [1.423, 1.943, -14.893], [-5.119, 9.754, -14.42], [-6.564, 5.862, -14.333], [-5.884, 3.871, -13.196], [-5.853, 7.798, -13.126], [-1.903, 3.994, -13.203], [-9.806, 7.833, -13.194], [1.948, 3.895, -13.167], [-3.895, 3.938, -11.838], [-3.895, 7.737, -11.752], [-7.844, 7.913, -11.78], [-7.84, 11.672, -11.804], [0.01, 3.958, -11.775], [0.008, 1.937, -10.455], [-7.839, 5.867, -10.46], [-3.895, 5.824, -10.353], [0.016, 5.914, -10.407], [-7.837, 9.799, -10.33], [-5.892, 5.866, -9.028], [-1.939, 1.961, -9.032], [1.938, 1.948, -9.008], [-5.847, 9.794, -9.009], [-1.931, 5.876, -8.997], [1.956, 3.921, -7.636], [-5.87, 7.827, -7.632], [-1.963, 7.84, -7.621], [-1.936, 3.912, -7.624], [-9.796, 7.833, -7.62], [-0.002, -0.005, -6.243], [-3.919, 7.836, -6.234], [-7.833, 7.843, -6.24], [0.009, 3.92, -6.232], [-3.913, 3.921, -6.245], [0.0, 1.96, -4.852], [-7.841, 5.881, -4.852], [-7.841, 9.802, -4.852], [0.0, 5.881, -4.852], [-3.921, 5.881, -4.852], [-5.881, 9.802, -3.465], [-1.96, 5.881, -3.465], [-5.881, 5.881, -3.465], [1.96, 1.96, -3.465], [-1.96, 1.96, -3.465], [-9.802, 7.841, -2.079], [-5.881, 3.921, -2.079], [-5.881, 7.841, -2.079], [1.96, 3.921, -2.079], [-1.96, 3.921, -2.079], [-3.921, 7.841, -0.693], [0.0, 3.921, -0.693], [-3.921, 3.921, -0.693], [-7.841, 7.841, -0.693], [0.0, 0.0, -0.693], [-7.841, 5.881, 0.693], [0.0, 5.881, 0.693], [-3.921, 5.881, 0.693], [-7.841, 9.802, 0.693], [0.0, 1.96, 0.693], [-1.96, 5.881, 2.079], [1.96, 1.96, 2.079], [-1.96, 1.96, 2.079], [-5.881, 5.881, 2.079], [-5.881, 9.802, 2.079], [-5.881, 3.921, 3.465], [1.96, 3.921, 3.465], [-1.96, 3.921, 3.465], [-5.881, 7.841, 3.465], [-9.802, 7.841, 3.465], [0.0, 3.921, 4.852], [-7.841, 7.841, 4.852], [0.0, 0.0, 4.852], [-3.921, 3.921, 4.852], [-3.921, 7.841, 4.852], [0.035, 5.873, 6.267], [-7.847, 9.813, 6.303], [0.032, 1.954, 6.202], [-3.966, 5.891, 6.218], [-7.821, 5.871, 6.202], [-2.006, 5.905, 7.558], [-5.799, 9.831, 7.617], [-5.914, 5.925, 7.64], [-1.855, 1.93, 7.643], [1.893, 1.95, 7.697], [-1.922, 3.954, 8.948], [-5.953, 7.894, 9.003], [-5.832, 3.929, 8.982], [-9.744, 7.817, 9.089], [1.971, 3.917, 9.14], [-7.796, 10.891, 10.236], [-3.857, 3.257, 10.173], [-0.049, 4.78, 10.212], [-7.822, 8.453, 10.462], [-3.918, 7.124, 10.515], [1.409, 2.357, 12.683], [-6.033, 5.854, 12.653], [-7.196, 11.131, 12.771], [-5.136, 9.004, 12.64], [-3.953, 3.864, 12.727], [-0.57, 4.426, 12.753], [-8.126, 8.096, 13.935], [-2.937, 6.807, 13.909], [-1.633, 1.48, 13.847], [-7.509, 5.485, 14.971], [-2.286, 4.15, 14.943], [-8.81, 10.647, 14.97], [-5.557, 7.417, 14.928], [-0.322, 6.115, 14.935], [-10.752, 8.74, 15.029], [-6.181, 10.037, 15.817], [-4.896, 4.816, 15.848], [0.343, 3.484, 15.814], [-3.927, 7.768, 17.198], [-2.639, 2.555, 17.244], [-10.128, 6.149, 18.753], [-7.133, 7.083, 17.258], [-1.915, 5.757, 17.234], [-0.63, 0.544, 17.252], [-9.137, 9.077, 17.279], [-4.913, 4.84, 18.923], [0.337, 3.502, 18.763], [-8.012, 8.015, 20.708], [-7.556, 5.429, 19.443], [-0.321, 6.128, 19.534], [-10.766, 8.728, 19.505], [-9.421, 3.572, 19.436], [-2.263, 4.153, 19.537], [-8.815, 10.67, 19.503]]}}, {"contact_face": "(001)", "contact_strains_percent": [-5.6, -5.6], "area_angstrom2": 76.9, "formula": "Ge44Sb40Si40V17", "electron_barrier_eV": 0.87, "hole_barrier_eV": 0.17, "interface_energy_J_per_m2": 0.61, "rough_electron_barriers_at_the_semiconductors_upper_and_lower_faces_from_the_field_in_its_middle_eV": [1.03, 0.71], "k_mesh": [4, 4, 1], "largest_force_eV_per_angstrom": 0.113, "relaxation_settled": true, "thickest_mixed_layer_angstrom": 0.0, "contact_atoms": 57, "contact_atoms_over_3.6_angstrom_from_the_semiconductors": 43, "structure_from_the_learned_potential": {"lattice_angstrom": [[3.921, 7.841, 0.0], [-7.841, 3.921, 0.0], [-0.336, -0.005, 38.747]], "species": ["Sb", "Sb", "Sb", "Sb", "Sb", "Sb", "Sb", "Sb", "V", "V", "V", "V", "Sb", "Sb", "Sb", "Sb", "Sb", "Sb", "Sb", "Sb", "Ge", "Ge", "Ge", "Ge", "Ge", "Si", "Si", "Si", "Si", "Si", "Ge", "Ge", "Ge", "Ge", "Ge", "Si", "Si", "Si", "Si", "Si", "Ge", "Ge", "Ge", "Ge", "Ge", "Si", "Si", "Si", "Si", "Si", "Ge", "Ge", "Ge", "Ge", "Ge", "Si", "Si", "Si", "Si", "Si", "Ge", "Ge", "Ge", "Ge", "Ge", "Si", "Si", "Si", "Si", "Si", "Ge", "Ge", "Ge", "Ge", "Ge", "Si", "Si", "Si", "Si", "Si", "Ge", "Ge", "Ge", "Ge", "Ge", "Si", "Si", "Si", "Si", "Si", "Ge", "Ge", "Ge", "Ge", "Ge", "Si", "Si", "Si", "Si", "Si", "Ge", "Ge", "Ge", "Ge", "V", "Sb", "Sb", "Sb", "Sb", "Sb", "Sb", "Sb", "Sb", "V", "V", "V", "V", "Sb", "Sb", "Sb", "Sb", "Sb", "Sb", "Sb", "Sb", "V", "V", "V", "V", "Sb", "Sb", "Sb", "Sb", "Sb", "Sb", "Sb", "Sb", "V", "V", "V", "V"], "cartesian_positions_angstrom": [[-3.322, 4.302, -15.873], [0.075, 7.471, -15.876], [-2.002, 10.078, -15.847], [-0.004, 4.179, -15.842], [-1.238, 1.683, -15.842], [-3.237, 7.591, -15.833], [2.558, 6.231, -15.819], [-5.81, 5.529, -15.809], [-3.585, 1.963, -14.581], [-1.619, 5.902, -14.482], [-7.497, 3.914, -14.408], [-5.551, 7.844, -14.357], [-1.975, 3.597, -13.004], [-3.902, 6.174, -12.869], [0.625, 5.668, -12.87], [0.586, 2.274, -12.871], [-1.236, 8.26, -12.884], [-3.862, 9.5, -12.863], [1.956, 8.216, -12.839], [-5.045, 3.551, -12.74], [-0.259, 9.73, -10.603], [0.047, 5.179, -10.295], [0.064, 2.647, -10.265], [-3.888, 6.63, -10.252], [-3.964, 9.153, -10.216], [-2.06, 2.009, -9.254], [-1.929, 5.893, -9.077], [-5.843, 5.992, -8.98], [1.933, 5.781, -8.967], [-2.003, 9.75, -8.989], [1.968, 7.886, -7.769], [-2.045, 3.898, -7.7], [-5.902, 3.94, -7.684], [-1.869, 7.811, -7.592], [-5.87, 7.841, -7.471], [0.078, 7.846, -6.244], [-3.954, 3.92, -6.256], [-3.86, 7.832, -6.206], [-0.023, 0.016, -6.288], [-0.069, 3.916, -6.24], [-3.921, 1.96, -4.852], [-3.921, 5.881, -4.852], [-3.921, 9.802, -4.852], [0.0, 1.96, -4.852], [0.0, 5.881, -4.852], [1.96, 5.881, -3.465], [-1.96, 1.96, -3.465], [-1.96, 5.881, -3.465], [-1.96, 9.802, -3.465], [-5.881, 5.881, -3.465], [1.96, 7.841, -2.079], [-1.96, 3.921, -2.079], [-1.96, 7.841, -2.079], [-5.881, 3.921, -2.079], [1.96, 3.921, -2.079], [-3.921, 7.841, -0.693], [0.0, 0.0, -0.693], [0.0, 3.921, -0.693], [0.0, 7.841, -0.693], [-3.921, 3.921, -0.693], [-3.921, 9.802, 0.693], [0.0, 1.96, 0.693], [0.0, 5.881, 0.693], [-3.921, 1.96, 0.693], [-3.921, 5.881, 0.693], [-1.96, 5.881, 2.079], [-1.96, 9.802, 2.079], [-5.881, 5.881, 2.079], [1.96, 5.881, 2.079], [-1.96, 1.96, 2.079], [-1.96, 7.841, 3.465], [-5.881, 3.921, 3.465], [1.96, 3.921, 3.465], [1.96, 7.841, 3.465], [-1.96, 3.921, 3.465], [0.0, 3.921, 4.852], [0.0, 7.841, 4.852], [-3.921, 3.921, 4.852], [-3.921, 7.841, 4.852], [0.0, 0.0, 4.852], [-0.037, 5.89, 6.256], [-3.921, 1.959, 6.233], [-3.882, 5.87, 6.257], [-3.918, 9.81, 6.241], [-0.001, 1.949, 6.242], [1.941, 5.988, 7.6], [-5.861, 5.769, 7.602], [-1.949, 9.735, 7.634], [-1.973, 2.021, 7.633], [-1.96, 5.877, 7.74], [-5.881, 7.838, 8.768], [1.898, 7.965, 9.065], [-5.822, 3.788, 9.066], [-2.042, 3.899, 9.148], [-1.881, 7.853, 9.147], [0.097, 3.873, 10.248], [-4.02, 7.876, 10.25], [-3.924, 11.755, 10.38], [-3.965, 3.659, 10.697], [0.038, 8.09, 10.698], [0.639, 5.845, 11.442], [-4.563, 5.902, 11.445], [0.766, 1.968, 11.516], [-4.689, 9.78, 11.519], [0.004, 9.794, 12.651], [-2.251, 3.603, 13.902], [-1.664, 8.149, 13.906], [-5.557, 3.593, 14.007], [1.643, 8.151, 14.007], [0.364, 5.586, 14.068], [-4.278, 6.156, 14.07], [0.265, 2.301, 14.084], [-4.184, 9.448, 14.084], [-1.958, 5.872, 15.522], [-5.876, 7.834, 15.567], [-3.92, 11.752, 15.592], [0.002, 9.795, 15.609], [-6.136, 5.515, 17.0], [-0.267, 7.468, 16.952], [-0.359, 4.179, 16.986], [-2.317, 10.055, 16.978], [2.22, 6.231, 17.005], [-3.648, 4.279, 16.956], [-3.554, 7.566, 16.989], [-1.598, 1.691, 16.978], [-5.879, 7.832, 18.486], [0.002, 9.792, 18.452], [-1.957, 5.873, 18.482], [-3.917, 11.754, 18.492], [-2.219, 3.554, 19.923], [-4.182, 9.433, 19.944], [-4.277, 6.138, 19.939], [1.605, 8.097, 19.935], [-1.696, 8.192, 19.929], [0.267, 2.312, 19.95], [0.364, 5.607, 19.944], [-5.518, 3.65, 19.938], [-1.96, 5.873, 21.39], [-3.918, 11.753, 21.397], [-5.875, 7.832, 21.407], [0.004, 9.797, 21.378]]}, "structure_relaxed_in_r2scan": {"lattice_angstrom": [[3.921, 7.841, 0.0], [-7.841, 3.921, 0.0], [-0.337, -0.01, 38.737]], "species": ["Sb", "Sb", "Sb", "Sb", "Sb", "Sb", "Sb", "Sb", "V", "V", "V", "V", "Sb", "Sb", "Sb", "Sb", "Sb", "Sb", "Sb", "Sb", "Ge", "Ge", "Ge", "Ge", "Ge", "Si", "Si", "Si", "Si", "Si", "Ge", "Ge", "Ge", "Ge", "Ge", "Si", "Si", "Si", "Si", "Si", "Ge", "Ge", "Ge", "Ge", "Ge", "Si", "Si", "Si", "Si", "Si", "Ge", "Ge", "Ge", "Ge", "Ge", "Si", "Si", "Si", "Si", "Si", "Ge", "Ge", "Ge", "Ge", "Ge", "Si", "Si", "Si", "Si", "Si", "Ge", "Ge", "Ge", "Ge", "Ge", "Si", "Si", "Si", "Si", "Si", "Ge", "Ge", "Ge", "Ge", "Ge", "Si", "Si", "Si", "Si", "Si", "Ge", "Ge", "Ge", "Ge", "Ge", "Si", "Si", "Si", "Si", "Si", "Ge", "Ge", "Ge", "Ge", "V", "Sb", "Sb", "Sb", "Sb", "Sb", "Sb", "Sb", "Sb", "V", "V", "V", "V", "Sb", "Sb", "Sb", "Sb", "Sb", "Sb", "Sb", "Sb", "V", "V", "V", "V", "Sb", "Sb", "Sb", "Sb", "Sb", "Sb", "Sb", "Sb", "V", "V", "V", "V"], "cartesian_positions_angstrom": [[-3.328, 4.308, -15.883], [0.085, 7.465, -15.879], [-1.995, 10.075, -15.85], [0.004, 4.18, -15.826], [-1.238, 1.696, -15.841], [-3.231, 7.596, -15.841], [2.559, 6.224, -15.818], [-5.799, 5.54, -15.808], [-3.586, 1.958, -14.581], [-1.619, 5.91, -14.477], [-7.492, 3.918, -14.436], [-5.534, 7.851, -14.354], [-1.944, 3.587, -13.052], [-3.902, 6.166, -12.832], [0.624, 5.649, -12.852], [0.605, 2.265, -12.844], [-1.23, 8.249, -12.916], [-3.86, 9.512, -12.81], [1.951, 8.206, -12.797], [-5.068, 3.536, -12.786], [-0.204, 9.745, -10.612], [0.038, 5.17, -10.271], [0.044, 2.642, -10.24], [-3.9, 6.619, -10.213], [-3.949, 9.138, -10.178], [-2.063, 2.02, -9.191], [-1.93, 5.893, -9.044], [-5.86, 5.982, -8.956], [1.935, 5.783, -8.955], [-1.966, 9.752, -8.997], [1.966, 7.878, -7.748], [-2.049, 3.913, -7.661], [-5.902, 3.93, -7.676], [-1.863, 7.82, -7.584], [-5.872, 7.842, -7.461], [0.076, 7.847, -6.234], [-3.965, 3.92, -6.242], [-3.859, 7.833, -6.206], [-0.018, 0.014, -6.283], [-0.064, 3.916, -6.228], [-3.921, 1.96, -4.852], [-3.921, 5.881, -4.852], [-3.921, 9.802, -4.852], [0.0, 1.96, -4.852], [0.0, 5.881, -4.852], [1.96, 5.881, -3.465], [-1.96, 1.96, -3.465], [-1.96, 5.881, -3.465], [-1.96, 9.802, -3.465], [-5.881, 5.881, -3.465], [1.96, 7.841, -2.079], [-1.96, 3.921, -2.079], [-1.96, 7.841, -2.079], [-5.881, 3.921, -2.079], [1.96, 3.921, -2.079], [-3.921, 7.841, -0.693], [0.0, 0.0, -0.693], [0.0, 3.921, -0.693], [0.0, 7.841, -0.693], [-3.921, 3.921, -0.693], [-3.921, 9.802, 0.693], [0.0, 1.96, 0.693], [0.0, 5.881, 0.693], [-3.921, 1.96, 0.693], [-3.921, 5.881, 0.693], [-1.96, 5.881, 2.079], [-1.96, 9.802, 2.079], [-5.881, 5.881, 2.079], [1.96, 5.881, 2.079], [-1.96, 1.96, 2.079], [-1.96, 7.841, 3.465], [-5.881, 3.921, 3.465], [1.96, 3.921, 3.465], [1.96, 7.841, 3.465], [-1.96, 3.921, 3.465], [0.0, 3.921, 4.852], [0.0, 7.841, 4.852], [-3.921, 3.921, 4.852], [-3.921, 7.841, 4.852], [0.0, 0.0, 4.852], [-0.033, 5.89, 6.25], [-3.92, 1.96, 6.226], [-3.886, 5.871, 6.25], [-3.916, 9.812, 6.238], [-0.003, 1.949, 6.238], [1.942, 5.982, 7.589], [-5.862, 5.775, 7.589], [-1.944, 9.736, 7.62], [-1.975, 2.021, 7.62], [-1.96, 5.879, 7.723], [-5.879, 7.839, 8.752], [1.909, 7.965, 9.042], [-5.826, 3.792, 9.043], [-2.043, 3.903, 9.124], [-1.874, 7.853, 9.124], [0.093, 3.877, 10.228], [-4.01, 7.877, 10.229], [-3.919, 11.758, 10.364], [-3.963, 3.685, 10.665], [0.047, 8.068, 10.665], [0.658, 5.846, 11.413], [-4.573, 5.906, 11.412], [0.758, 1.972, 11.495], [-4.674, 9.781, 11.495], [0.003, 9.796, 12.587], [-2.256, 3.579, 13.921], [-1.658, 8.172, 13.92], [-5.535, 3.583, 13.99], [1.622, 8.167, 13.99], [0.35, 5.592, 14.031], [-4.264, 6.159, 14.03], [0.278, 2.298, 14.071], [-4.191, 9.452, 14.07], [-1.956, 5.875, 15.558], [-5.876, 7.834, 15.574], [-3.916, 11.754, 15.621], [0.004, 9.796, 15.63], [-6.132, 5.519, 17.011], [-0.257, 7.469, 16.966], [-0.351, 4.173, 16.993], [-2.319, 10.049, 17.002], [2.22, 6.23, 17.014], [-3.654, 4.28, 16.968], [-3.561, 7.576, 16.992], [-1.594, 1.699, 17.003], [-5.876, 7.835, 18.464], [0.004, 9.793, 18.46], [-1.956, 5.874, 18.428], [-3.916, 11.754, 18.462], [-2.209, 3.552, 19.931], [-4.176, 9.43, 19.956], [-4.276, 6.13, 19.943], [1.603, 8.089, 19.944], [-1.699, 8.189, 19.935], [0.265, 2.314, 19.958], [0.365, 5.612, 19.952], [-5.514, 3.658, 19.937], [-1.964, 5.87, 21.436], [-3.914, 11.754, 21.445], [-5.869, 7.829, 21.437], [0.01, 9.802, 21.418]]}}], "notes_on_the_results": {"notes": ["at hole barriers under 0.13 eV the Fermi level is inside r²SCAN's own valence band, whose holes may hold the barrier up", "the search could add or remove atoms at the chemical potentials given, as if from a reservoir, and the interface energy includes what that gained; had the two crystals been their only source, with pure elements left over, the same cells would give 0.80 J/m², or less if those elements reacted in turn"]}, "run_times": ["structure search with the learned potential PET-MAD, 3 runs (138 to 141 atoms): 582 to 757 s each on 16 vCPUs (AMD EPYC).", "r²SCAN relaxation in our DFT code, 3 runs (138 to 141 atoms): 262 to 617 s each on 16 vCPUs (AMD EPYC, Intel Xeon).", "r²SCAN single point in our DFT code (141 atoms): 1,006 s on 16 vCPUs (AMD EPYC).", "r²SCAN single point in our DFT code, 2 runs (138 to 141 atoms): 135 to 221 s each on 16 vCPUs (AMD EPYC)."]}